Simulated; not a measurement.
{"formula": "Sr6Ca2CoFe7O24", "space_group": "Cmm2", "property": "band gap", "method": {"name": "HSE06, without phonons or spin–orbit coupling", "program": "dft", "known_error": "In our tests HSE06 and r²SCAN disagreed on which magnets are half-metals, as on Co₂MnSi and Co₂FeSi, and we have no test of one spin's gap against measurement."}, "notes": ["HSE06 exaggerates a metal's splitting of the spins, and can make a half-metal of one that really has no such gap, or no moments.", "The calculation keeps the crystal's symmetry, so it could miss a gap that needs orbitals or charges to order, or atoms to pair.", "The remaining notes are on the crystal's structure and ground state.", "r²SCAN+U can choose the wrong magnetic order, or give one to a crystal that really has none."], "caution": "The crystal's structure or ground state is in some doubt; see the notes after the results.", "structure": {"cell": {"a": 10.855, "b": 10.865, "c": 7.633}, "sites": [["Sr", "4d", 0.2502, 0, 0], ["Sr", "4d", 0.25, 0, 0.4964], ["Sr", "4e", 0, 0.2502, -0.0006], ["Ca", "4e", 0, 0.2512, 0.493], ["Co", "2a", 0, 0, 0.249], ["Fe", "2a", 0, 0, 0.7454], ["Fe", "2b", 0, 0.5, 0.2495], ["Fe", "2b", 0, 0.5, 0.7465], ["Fe", "4c", 0.25, 0.25, 0.2497], ["Fe", "4c", 0.25, 0.25, 0.7466], ["O", "2a", 0, 0, 0.0109], ["O", "2a", 0, 0, 0.4856], ["O", "2b", 0, 0.5, 0.4978], ["O", "2b", 0, 0.5, 0.9985], ["O", "4c", 0.25, 0.25, 0.5004], ["O", "4c", 0.25, 0.25, 0.9959], ["O", "8f", 0.1224, 0.124, 0.745], ["O", "8f", 0.1276, 0.1305, 0.2517], ["O", "8f", 0.1237, 0.3746, 0.2517], ["O", "8f", 0.1238, 0.3745, 0.7449]], "relaxed_in": "r²SCAN+U (U = 2.3 eV on Co and 2.5 eV on Fe)", "starting_structure": "a calculated one from the Materials Project"}, "values": {"band_gap_eV": 0.0, "gap_of_one_spin_eV": 1.77, "sizes_of_the_largest_moments_within_atomic_spheres_μB": {"Fe": 3.52, "Co": 2.73, "O": 0.19}}, "ground_state": {"method": "r²SCAN+U", "program": "dft", "energy_above_hull_meV_per_atom": 27, "band_gap_eV": 0.0, "magnetic_order": "ferromagnetic"}, "notes_on_the_results": {"notes": ["It is a half-metal in HSE06: the minority spin has a gap of 1.77 eV, with the Fermi level about 0.8 eV above the gap's lower edge.", "In r²SCAN+U it is a half-metal too.", "The remaining notes are on the crystal's structure and ground state.", "The crystal comes out as a metal with its U, which suits insulators: a U favours moments, and an order of charges or orbitals that would open a gap can be missed."]}, "run_times": {"this_property": ["HSE06 single point with band energies, 2 runs (40 atoms, 32 k-points, bands at 1 k-point, spin-polarised): 5.0 to 9.3 min each on 32 vCPUs (AMD EPYC).", "PBEsol+U single point, 6 runs (40 atoms, 8 k-points, spin-polarised): 17 to 82 s each on 4 vCPUs, summing to 4.5 min.", "PBEsol+U search for the lowest filling of the orbitals (40 atoms, 8 k-points, spin-polarised, light settings): 8.9 min on 4 vCPUs (AMD EPYC 9R45).", "Together these used 8.5 vCPU-hours."]}}